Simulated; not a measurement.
{"material": "amorphous Hf₀.₉Sc₀.₁O₁.₉₅ on GaP", "family": "amorphous insulators on silicon, germanium and other cubic channels", "design": {"channel": "GaP", "host": "Hf", "guest": "Sc", "share": 0.1, "nitrogen": 0}, "what": "band alignment of amorphous Hf₀.₉Sc₀.₁O₁.₉₅ and GaP(001), as the mean of 10 stacks", "method": "A stack is periodic, with two abrupt interfaces on GaP(001), and has no native oxide, interlayer, hydrogen or fixed charge. Both of the channel's faces end in Ga. The insulator has just enough extra anions to take the electrons of the faces' cut bonds. The insulator was melted and quenched between the faces by the learned potential PET-MAD, with every mass set to 25 u, under restraints that keep the channel whole, its back bonds free of anions, the anions apart and the film unpolarised. Then r²SCAN relaxed it for up to about eight steps at one k-point, with the channel's inner planes held, and lined up the two sides by the potentials at their atoms. The insulator's edges are medians over 6 cells of the glass alone, which PET-MAD quenched and r²SCAN relaxed. They are from PBE0 with 1/ε∞ of exact exchange, in one snapshot of PET-MAD's zero-point and 300 K vibrations. The channel's edges are HSE06's at r²SCAN's lattice, with the valence edge raised as spin–orbit coupling raises r²SCAN's. The code is our DFT code, but for the channel's lattice and spin–orbit shift and the glass's ε∞, which are VASP's. The optical permittivity is from r²SCAN in VASP.", "check_against_measurements": {"summary": "This method failed its check, against internal photoemission from one group on 12 channels and photoemission from seven groups on silicon. Between channels, a change in the insulator's conduction edge over the channel's valence edge was 0.68 eV off (root mean square), where 0.5 was allowed and predicting no change gives 0.70. A change of insulator was 0.69 eV off for electrons, against 0.64, and 0.87 for holes, against 0.92. Without silica, both were about twice as far off as predicting no change. Against internal photoemission, the conduction edges of insulators other than silica lay 0.5 eV too low on silicon, on average, and 0.5 eV too high on germanium. Barriers for holes were 0.7 eV too high on average, and Al₂O₃'s and HfO₂'s on silicon 0.9 to 2.3 eV too high. Nine of the alloy channels weren't compared, SiGe among them. The channel's gap, which the barrier for electrons subtracts, is unchecked, as are the density, the permittivity and the bonds.", "properties": {}}, "caveats": ["The potential feels no long-range field, and it sets where the ions near the interface end up, and so the interface's dipole. Melting eight pairs again in r²SCAN moved their mean barriers by up to 0.7 eV, and the standard errors leave that out.", "A stack has a gap if r²SCAN gives it over 0.3 eV at its one k-point. The others are averaged in, and the mean is unsound if they are the majority.", "By our own rule, a cell is partly crystallised if its cations' strongest Bragg peak is over half a perfect crystal's. Glassy ones have 0.15 to 0.4 of it, and some lie between.", "The hybrid's gaps of these glasses can miss those of real films by about 2 eV either way. Silica's is 9.9 eV against a measured 8.9 (Afanas'ev and Stesmans, 2000)."], "percent_of_stacks_with_a_gap": 100.0, "channel_gap_ev": 2.237, "values": {"electron_barrier_ev": 1.496, "hole_barrier_ev": 2.329, "insulator_gap_ev": 6.061, "density_g_cm3": 8.464, "optical_permittivity": 4.087}, "standard_errors_of_sampling": {"electron_barrier_ev": 0.088, "hole_barrier_ev": 0.094, "insulator_gap_ev": 0.1, "density_g_cm3": 0.106, "optical_permittivity": 0.057}, "standard_deviation_between_stacks_ev": 0.198, "with_the_glass_edges_from": {"r2scan": {"electron_barrier_ev": 0.885, "hole_barrier_ev": 1.464}, "hse06": {"electron_barrier_ev": 1.345, "hole_barrier_ev": 2.153}, "dielectric_dependent_pbe0_at_rest": {"electron_barrier_ev": 1.688, "hole_barrier_ev": 2.528}}, "partly_crystallised_but_counted_with_the_rest": {"stacks": "0 of 10", "cells_of_the_glass": "0 of 6"}, "definitions": "The barrier for holes is the channel's valence edge less the insulator's, and that for electrons is the insulator's conduction edge less the channel's. By our own rule, the glass's valence edge passes over one filled level for every 20 anions, which in oxides usually puts it 0.2 to 0.7 eV under the highest, and with nitrogen can put it further. Its conduction edge passes over up to as many empty levels that are spread over fewer than ten atoms.", "run_times": ["r²SCAN and HSE06 on the channel's crystal in our DFT code (8 atoms): 15 s on 16 vCPUs (AMD EPYC).", "melt, quench and vibrations of the glass with PET-MAD, 6 runs (106 atoms): 2,211 to 2,326 s each on 4 vCPUs (AMD EPYC).", "r²SCAN relaxation of the glass in our DFT code, 6 runs (106 atoms): 157 to 809 s each on 16 vCPUs (AMD EPYC, Intel Xeon).", "levels of the glass in our DFT code, once with HSE06 and twice with dielectric-dependent PBE0, 6 runs (106 atoms): 526 to 819 s each on 16 vCPUs (AMD EPYC, Intel Xeon).", "melt and quench of the insulator on the channel with PET-MAD, 10 runs (218 atoms): 744 to 1,340 s each on 16 vCPUs (AMD EPYC, Intel Xeon).", "r²SCAN relaxation of the stack in our DFT code, 10 runs (218 atoms): 202 to 871 s each on 16 vCPUs (AMD EPYC, Intel Xeon)."]}